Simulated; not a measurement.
{"formula": "Rb2NaYF6", "space_group": "Fm-3m", "property": "Bader charges", "method": {"name": "r²SCAN, with Bader's analysis of the density", "program": "our DFT code", "known_error": "In our tests on over 100 crystals, our DFT code's and VASP's mean charges of an element differed by 0.01 e in the median, and by about 0.3 e at most, in perchlorates, where our DFT code's match a calculation with all the electrons."}, "notes": ["A Bader charge is not an oxidation state: in a salt it's usually smaller, and in an alloy it also counts how the atoms share the space.", "Our own script averages the atoms' charges, and gives any maximum of the density on a bond between two like atoms of a non-metal or metalloid to those atoms.", "The remaining notes are on the crystal's structure and ground state.", "The gap of a halide in r²SCAN is typically 25 to 35% too narrow, by our tests."], "structure": {"cell": {"a": 8.829}, "sites": [["Rb", "8c", 0.25, 0.25, 0.25], ["Na", "4a", 0, 0, 0], ["Y", "4b", 0.5, 0.5, 0.5], ["F", "24e", 0.2554, 0, 0]], "relaxed_in": "r²SCAN", "starting_structure": "a measured one from the Crystallography Open Database"}, "values": {"mean_charges_e": {"Rb": 0.91, "Na": 0.9, "Y": 2.34, "F": -0.84}, "mean_basin_volumes_Å3": {"Rb": 25.8, "Na": 7.7, "Y": 11.9, "F": 16.8}}, "ground_state": {"method": "r²SCAN", "program": "our DFT code", "energy_above_hull_meV_per_atom": 3, "magnetic_order": "none"}, "run_times": {"this_property": ["Our DFT code, r²SCAN single point with Bader charges (10 atoms, 6×6×6 k-mesh): 6 s on 4 vCPUs (AMD EPYC)."]}}